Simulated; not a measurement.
{"film": "amorphous Sn–Zn oxide (Sn:Zn = 1:1)", "defect": "one added H", "series": "Added H atoms in amorphous Sn–Zn oxide (Sn:Zn = 1:1), from site to site", "method": "Plane-wave PAW DFT in our DFT code, at the one k-point (¼, ¼, ¼) and at the film's own fixed lattice. r²SCAN found the structures, with the middle of a smooth cutoff at 330 eV in the searches and then at 540 eV. HSE06, DD-PBE0 and HISS are single points at those structures, at 510 eV. DD-PBE0 has 1/ε∞ = 0.263 of exact exchange, by the film's calculated ε∞, and HISS is a double range-separated hybrid. An even number of electrons was relaxed without spin, and then tested for a lower magnetic state in r²SCAN, but in the hybrids only at saddles with a narrow gap. \"HSE06, relaxed\" is no single point, but has each structure converged again in HSE06. At each charge DFT relaxed starting structures about the site, and for a full shell that stayed there a learned potential proposed more. The lowest form at the site was taken, which needn't be the lowest in the cell. Where hops were searched, it then settled, step by step, into any lower minimum that it reaches with its electrons kept, either over less than 0.2 eV or, if that minimum is no hop away, by a way no higher than its lowest hop. Values are for the settled form unless they say otherwise. H was searched throughout one sphere, of radius 3.5 Å about an O, so its forms lie at different places. At +1 it's a hydroxyl. At −1 it was searched as H⁻ on metal, and separately as a hydroxyl beside two electrons that metals trap within 4.2 Å of the H, and a level takes the lower of those in each method unless it says otherwise. That second search mostly began by drawing two metals together as the O between them made way, or by making room for a lone pair on any Sn, Sb or Ge. It had no learned potential, hops or settling, so how fast its form arises is unknown, and charge 0 wasn't started from it. A hop moves an O or H by over 1.5 Å to another site, or changes what an H is bonded to. It keeps any trapped electrons at every minimum and saddle on its way, and in r²SCAN has a barrier back of at least 0.15 eV. Its barrier is r²SCAN's highest saddle over the start, with no zero-point energy or correction for images. Where it has several, those within 0.1 eV of that one were tested too, and some lower ones, as where its prefactor is large. Its rate adds the waiting time over any of them that lengthens the wait by a quarter or more in some method. An untested one may still be the slowest. A rate is along that one way, and counts no time in any minimum but the start. A hop's end may fall further. A single hop may be undone, so these aren't the activation energies of diffusion. Climbing-image nudged elastic bands (NEBs) ran towards the likeliest neighbouring minima. A saddle was sought at each hump, and any that converged was relaxed down both sides, until saddles, or NEBs with no hump, joined the two ends, or a few rounds had run. The lowest hops found are given, with each sort of end in turn. Rates are from harmonic transition-state theory with quantum modes and no thermal expansion, times Skodje and Truhlar's tunnelling factor for a parabolic barrier. A prefactor is one saddle's rate divided by exp(−barrier/kT), so it includes the zero-point energy, which the barrier leaves out. Every method's rate has r²SCAN's prefactor, in which any other mode within 15 cm⁻¹ of zero counts as 15. The modes are the whole cell's, at the lower cutoff. Structures and charges are r²SCAN's. A metal counts as bonded to O and to H within 2.6 and 2.35 Å for Sn and 2.5 and 2.25 Å for Zn. A bond to O is broken or made if it passes that by 0.15 Å on both sides. Coordinates are in Å from the O, the vacant site, the H or the middle of two H.", "film's_making": "The film is modelled by 6 cubic and periodic cells of 155 atoms, with no surface and no hydrogen of their own. They're fully oxidised (Sn at +4, Zn at +2), so no cation dopes them, and they have no carriers. A learned potential cooled each from a melt, at 30 K/ps from 1,900 to 700 K, at no pressure. Its cations began mixed at random, and cells so small can't show whether they would separate. r²SCAN relaxed the cells to zero pressure, though a cube keeps a shear stress, mostly of 1 to 2 GPa, and aged them: it put a vacancy (neutral, and +2) or a proton at each O, or a hydride beside each metal atom, relaxed, undid that and relaxed again, and kept forms that were over 0.04 eV lower with no O–O or metal–metal bond. A wider search can still find lower ones. A sputtered or ALD film isn't made so, and its structure may differ.", "known_errors": "A random sample of defects was repeated, across some tens of amorphous oxides of In or Sn with various other cations. At the same structures, 55 r²SCAN barriers differed in VASP by 0.04 eV (root mean square; 5% of their mean). Against the RPA at the same structures, 227 barriers differed by 14% of their mean in r²SCAN, 8% in HSE06, 7% in DD-PBE0 and 18% in HISS (root mean squares). On average r²SCAN's were 7% lower, and HISS's 7% higher. The following tests are of the same methods in amorphous In–Ga–Zn oxides, and not in this film. At 34 sites r²SCAN's search was repeated with twice the effort and another seed. Of their 50 lowest barriers, 37 stayed within 0.05 eV. The rest moved by a median of 24%, and three several-fold, mostly as the defect began in another form. At the full cutoff and with opposite finite differences, 12 hops' r²SCAN prefactors moved by 0.08 of a decade (root mean square; 20%), but the harmonic approximation itself wasn't tested. Converged again in cells eight times as large, in r²SCAN at the lower cutoff, 61 barriers moved by 0.10 eV (root mean square; 12% of their mean), and most where the defect rearranges the film widely. Nine more had saddles whose filled level lay over r²SCAN's conduction edge or within 0.3 eV of it, and at least four of those ionised. Even with their electrons kept at the defect, the nine fell by 25% on average (17% in HSE06 at those structures), and two by over 75%. ", "lab_check": "Nothing that this method gives for defects in this film has been checked against measurements. Against six measured amorphous oxides with Sn or Mg, HSE06's gaps were on average 31% too narrow, and HISS's and DD-PBE0's 12 and 15% off (root mean squares). What follows is of the same method in oxides of In, Ga and Zn alone. We found no measurement of single hops in a film, or of H⁻'s, so only H⁺'s long-range diffusion was tested. For H⁺ in crystalline In₂O₃, HSE06's diffusivity at 450 °C was 6 times the measured one, within our bar of 30 times, but its activation energy was 44% (0.21 eV) too high, which misses our bar of 25%. In amorphous InGaZnO₄, HSE06's diffusivity (a geometric mean of eight cells) was off from four measured ones by a factor of 12 (from the logarithms' root mean square), within the bar of 30, being about 12 times too low at 100 °C and 19 times too high at 400. Its activation energy was 54% (0.44 eV) over the slope through those four, which misses the bar of 25%, and the other methods' were 46 to 68% over. The search was widened after the first comparison, in which HSE06 had a factor of 14 and 61%. The four are from one study, by way of a later paper's figure, of films rich in H whose ratio we took to be 1:1:1, and don't lie on one line: deuterium's slope up to 200 °C is 0.89 eV, and H's from 300 °C is 1.29. In crystalline ZnO, where we set no bar as measured slopes disagree, HSE06's diffusivity at 300 °C was about 85 times two measured ones, which traps may lower. Models of films' anneals and transistors' drift that were built on like calculations have missed their tests against measurements.", "cell": {"atoms": "Sn31 Zn31 O93", "side_Å": 12.52, "film's_density_g/cm³": 6.2}, "site": "cell 5, site 131, an O that was chosen at random, apart from its cell's others", "charges": [{"charge": "+1", "start": {"hydrogen_is": "a hydroxyl", "hydrogen": [{"nearest_O_Å": 0.984, "next_O_Å": 1.75, "between_those_O_Å": 2.67, "nearest_O's_metals": "Zn at 1.94 Å (4 O), Sn at 2.11 Å (6 O)", "Bader_charge_e": 0.62}]}, "search": "14 relaxations at neighbouring places, 25 NEBs and 26 saddles", "hops": [{"hop": "the proton moves to another O", "saddles_on_the_way": 2, "at_the_highest": "a rearrangement on the way", "H_moves_Å": [1.89], "film's_change": {"furthest_move": "Zn by 1.54 Å", "move_over_0.5_Å": "2 Zn and 1 O", "bonds_broken": "3 Zn–O", "bonds_made": "3 Zn–O"}, "saddle": {"its_unstable_mode_moves_most": "Zn", "hydrogen": [{"nearest_O_Å": 0.981, "next_O_Å": 2.02, "between_those_O_Å": 2.94, "nearest_O's_metals": "Sn at 2.12 Å (6 O), Sn at 2.16 Å (6 O)", "Bader_charge_e": 0.62}], "atoms_within_3.5_Å_of_the_moving_H_xyz": "H 0.00 0.00 0.00; O 0.94 -0.29 0.00; O -1.86 0.21 0.76; O -1.02 1.29 -1.58; O 0.40 1.45 2.00; Sn 1.38 -0.31 2.08; Zn 0.64 0.96 -2.24; Sn 1.54 -2.32 -0.45; O -0.32 -2.84 0.38; Sn -2.73 0.26 -1.06; Sn -1.98 -1.43 1.88; O 0.31 -2.27 -2.10; O -0.22 -1.27 2.90; O -2.61 -1.92 -0.83; O 2.62 -1.78 1.22", "imaginary_wavenumber_cm⁻¹": 76}, "end": {"hydrogen_is": "a hydroxyl", "hydrogen": [{"nearest_O_Å": 0.98, "next_O_Å": 1.96, "between_those_O_Å": 2.91, "nearest_O's_metals": "Sn at 2.07 Å (6 O), Sn at 2.11 Å (6 O)", "Bader_charge_e": 0.64}]}, "end_over_the_start_eV": {"r²SCAN": 0.52, "HSE06": 0.57, "DD-PBE0": 0.57, "HISS": 0.6, "HSE06, relaxed": 0.57}, "barrier_eV": {"r²SCAN": 0.83, "HSE06": 0.88, "DD-PBE0": 0.89, "HISS": 0.96, "HSE06, relaxed": 0.88}, "barrier's_range_across_methods": {"eV": 0.13, "percent_of_their_mean": 15}, "zero-point_change_eV": -0.02, "rates": {"100 °C": {"prefactor_THz": 28.0, "log10_of_the_rate_per_second": {"r²SCAN": 2.3, "HSE06": 1.5, "DD-PBE0": 1.4, "HISS": 0.5, "HSE06, relaxed": 1.6}, "range_in_decades": 1.8, "H's_rate_over_D's": 1.0}, "250 °C": {"prefactor_THz": 27.0, "log10_of_the_rate_per_second": {"r²SCAN": 5.5, "HSE06": 4.9, "DD-PBE0": 4.9, "HISS": 4.2, "HSE06, relaxed": 5.0}, "range_in_decades": 1.3, "H's_rate_over_D's": 1.0}, "400 °C": {"prefactor_THz": 27.0, "log10_of_the_rate_per_second": {"r²SCAN": 7.2, "HSE06": 6.8, "DD-PBE0": 6.8, "HISS": 6.2, "HSE06, relaxed": 6.8}, "range_in_decades": 1.0, "H's_rate_over_D's": 1.0}}}, {"hop": "the proton moves to another O", "saddles_on_the_way": 3, "H_moves_Å": [4.86], "film's_change": {"furthest_move": "Zn by 1.47 Å", "move_over_0.5_Å": "2 Zn and 2 O", "bonds_broken": "3 Zn–O", "bonds_made": "4 Zn–O"}, "saddle": {"its_unstable_mode_moves_most": "H", "hydrogen": [{"nearest_O_Å": 1.226, "next_O_Å": 1.24, "between_those_O_Å": 2.46, "nearest_O's_metals": "Sn at 1.99 Å (5 O), Sn at 2.02 Å (6 O)", "Bader_charge_e": 0.62}], "atoms_within_3.5_Å_of_the_moving_H_xyz": "H 0.00 0.00 0.00; O -0.01 -0.59 1.07; O -0.10 0.47 -1.14; O 1.10 1.62 1.50; Zn -1.47 1.80 -0.85; Sn 0.77 -1.08 -2.13; O -2.02 1.25 0.95; Sn -0.56 -2.45 0.64; Sn -0.58 0.83 2.39; O 1.38 -2.25 -0.32; O -0.88 -2.15 -1.43; Zn 1.41 1.87 -1.92; O 0.14 3.05 -0.89; O 2.30 0.18 -2.24; Zn -3.21 -0.29 0.92; O 3.42 0.30 0.47", "imaginary_wavenumber_cm⁻¹": 858}, "end": {"hydrogen_is": "a hydroxyl", "hydrogen": [{"nearest_O_Å": 0.97, "next_O_Å": 2.02, "between_those_O_Å": 2.51, "nearest_O's_metals": "Sn at 2.06 Å (5 O), Sn at 2.06 Å (6 O)", "Bader_charge_e": 0.61}]}, "end_over_the_start_eV": {"r²SCAN": 0.44, "HSE06": 0.55, "DD-PBE0": 0.56, "HISS": 0.64, "HSE06, relaxed": 0.55}, "barrier_eV": {"r²SCAN": 1.1, "HSE06": 1.23, "DD-PBE0": 1.25, "HISS": 1.44, "HSE06, relaxed": 1.24}, "barrier's_range_across_methods": {"eV": 0.33, "percent_of_their_mean": 27}, "zero-point_change_eV": -0.16, "other_saddles_that_slow_it": [{"over_r²SCAN's_highest_eV": {"r²SCAN": -0.1, "HSE06": -0.22, "DD-PBE0": -0.24, "HISS": -0.42}, "imaginary_wavenumber_cm⁻¹": 116, "zero-point_change_eV": 0.0, "prefactor_THz": {"100 °C": 15.0, "250 °C": 17.0, "400 °C": 18.0}}, {"over_r²SCAN's_highest_eV": {"r²SCAN": -0.14, "HSE06": -0.2, "DD-PBE0": -0.22, "HISS": -0.33}, "imaginary_wavenumber_cm⁻¹": 77, "zero-point_change_eV": -0.04, "prefactor_THz": {"100 °C": 13.0, "250 °C": 12.0, "400 °C": 11.0}}], "rates": {"100 °C": {"prefactor_THz": 1400.0, "log10_of_the_rate_per_second": {"r²SCAN": -0.6, "HSE06": -1.6, "DD-PBE0": -1.8, "HISS": -4.2, "HSE06, relaxed": -1.7}, "range_in_decades": 3.7, "H's_rate_over_D's": 1.5}, "250 °C": {"prefactor_THz": 340.0, "log10_of_the_rate_per_second": {"r²SCAN": 3.2, "HSE06": 2.5, "DD-PBE0": 2.3, "HISS": 0.7, "HSE06, relaxed": 2.5}, "range_in_decades": 2.6, "H's_rate_over_D's": 1.4}, "400 °C": {"prefactor_THz": 170.0, "log10_of_the_rate_per_second": {"r²SCAN": 5.4, "HSE06": 4.8, "DD-PBE0": 4.7, "HISS": 3.4, "HSE06, relaxed": 4.8}, "range_in_decades": 1.9, "H's_rate_over_D's": 1.3}}, "notes": ["Its rates, and H's over D's (in r²SCAN), count the other saddles given too, while the barrier and the prefactor beside them are those of r²SCAN's highest alone. A height over it is from single points at both saddles, as the search left them, with spin tested only at a narrow gap. Relaxed HSE06 takes HSE06's."]}, {"hop": "the proton moves to another O", "saddles_on_the_way": 1, "H_moves_Å": [2.48], "film's_change": {"furthest_move": "Zn by 0.63 Å", "move_over_0.5_Å": "1 Zn and 1 O", "bonds_broken": "1 Zn–O", "bonds_made": "1 Zn–O"}, "saddle": {"its_unstable_mode_moves_most": "H", "hydrogen": [{"nearest_O_Å": 1.13, "next_O_Å": 1.32, "between_those_O_Å": 2.36, "nearest_O's_metals": "Sn at 2.02 Å (7 O), Sn at 2.03 Å (6 O)", "Bader_charge_e": 0.62}], "atoms_within_3.5_Å_of_the_moving_H_xyz": "H 0.00 0.00 0.00; O 0.39 -0.17 -1.05; O -0.25 -0.50 1.20; Sn 0.50 -2.10 -0.42; O -2.10 1.13 0.07; Zn -0.83 2.44 -0.53; Sn -2.24 -0.73 1.22; O -1.63 -2.21 -0.31; O 2.10 -1.70 0.82; Zn 1.68 1.95 1.24; Sn -0.42 0.00 -2.91; O 2.78 1.05 0.00; Zn -0.09 0.02 3.12; O -0.84 2.03 -2.41; O 0.27 3.21 0.75; O -2.40 -0.55 -2.44; O -0.19 -2.32 -2.59", "imaginary_wavenumber_cm⁻¹": 685}, "end": {"hydrogen_is": "a hydroxyl", "hydrogen": [{"nearest_O_Å": 0.972, "next_O_Å": 1.86, "between_those_O_Å": 2.62, "nearest_O's_metals": "Sn at 2.05 Å (6 O), Zn at 2.05 Å (5 O), Sn at 2.53 Å (7 O)", "Bader_charge_e": 0.59}]}, "end_over_the_start_eV": {"r²SCAN": 0.71, "HSE06": 0.73, "DD-PBE0": 0.73, "HISS": 0.78, "HSE06, relaxed": 0.72}, "barrier_eV": {"r²SCAN": 1.14, "HSE06": 1.16, "DD-PBE0": 1.18, "HISS": 1.28, "HSE06, relaxed": 1.16}, "barrier's_range_across_methods": {"eV": 0.14, "percent_of_their_mean": 12}, "zero-point_change_eV": -0.11, "rates": {"100 °C": {"prefactor_THz": 380.0, "log10_of_the_rate_per_second": {"r²SCAN": -0.8, "HSE06": -1.1, "DD-PBE0": -1.4, "HISS": -2.7, "HSE06, relaxed": -1.2}, "range_in_decades": 1.9, "H's_rate_over_D's": 3.5}, "250 °C": {"prefactor_THz": 140.0, "log10_of_the_rate_per_second": {"r²SCAN": 3.2, "HSE06": 2.9, "DD-PBE0": 2.8, "HISS": 1.8, "HSE06, relaxed": 2.9}, "range_in_decades": 1.4, "H's_rate_over_D's": 2.5}, "400 °C": {"prefactor_THz": 82.0, "log10_of_the_rate_per_second": {"r²SCAN": 5.4, "HSE06": 5.2, "DD-PBE0": 5.1, "HISS": 4.3, "HSE06, relaxed": 5.2}, "range_in_decades": 1.1, "H's_rate_over_D's": 2.1}}}]}, {"charge": "−1", "start": {"hydrogen_is": "H on metal", "hydrogen": [{"nearest_O_Å": 2.391, "its_metals": "Sn at 1.77 Å (5 O), Zn at 2.02 Å (4 O)", "Bader_charge_e": -0.4}]}, "search": "22 relaxations at neighbouring places, 17 NEBs and 20 saddles", "ionising": "It can give electrons to the conduction band, as it becomes a hydroxyl. In r²SCAN the lowest such way found has its top 1.45 eV over the start. That is only an upper bound, and has no rate, since the band lies well over its true edge at this k-point.", "hops": [{"hop": "H moves among the metals", "saddles_on_the_way": 1, "H_moves_Å": [2.12], "film's_change": {"furthest_move": "Zn by 0.85 Å", "move_over_0.5_Å": "3 Zn", "bonds_broken": "1 Sn–O and 2 Zn–O", "bonds_made": "1 Sn–O and 1 Zn–O"}, "saddle": {"its_unstable_mode_moves_most": "H", "hydrogen": [{"nearest_O_Å": 2.406, "its_metals": "Zn at 1.77 Å (4 O), Sn at 2.32 Å (5 O)", "Bader_charge_e": -0.46}], "atoms_within_3.5_Å_of_the_moving_H_xyz": "H 0.00 0.00 0.00; Zn 1.50 0.50 -0.80; Sn -1.51 -0.10 -1.76; O 0.14 1.00 -2.18; O 0.42 -1.98 1.79; Zn -0.50 2.59 -1.06; Zn 2.02 -0.85 1.85; O -0.94 -2.10 -1.96; O 0.38 2.95 0.61; O 2.31 -1.09 -1.81; O -2.09 0.11 2.35; O 3.12 0.01 0.49; Zn -2.73 -1.25 1.16; Zn 0.71 2.07 2.37; Zn -0.64 -1.01 3.03; O 0.89 0.33 3.14; Zn 0.85 -2.64 -1.76; O -3.05 -1.02 -0.79; O -2.27 1.85 -1.61; O 2.36 2.29 -1.11", "imaginary_wavenumber_cm⁻¹": 181}, "end": {"hydrogen_is": "H on metal", "hydrogen": [{"nearest_O_Å": 2.524, "its_metals": "Zn at 1.75 Å (4 O), Zn at 1.87 Å (4 O), Zn at 1.91 Å (4 O)", "Bader_charge_e": -0.48}]}, "end_over_the_start_eV": {"r²SCAN": 0.16, "HSE06": 0.15, "DD-PBE0": 0.15, "HISS": 0.1, "HSE06, relaxed": 0.14}, "barrier_eV": {"r²SCAN": 0.59, "HSE06": 0.63, "DD-PBE0": 0.63, "HISS": 0.67, "HSE06, relaxed": 0.62}, "barrier's_range_across_methods": {"eV": 0.08, "percent_of_their_mean": 13}, "zero-point_change_eV": -0.03, "rates": {"100 °C": {"prefactor_THz": 1.2, "log10_of_the_rate_per_second": {"r²SCAN": 4.1, "HSE06": 3.6, "DD-PBE0": 3.5, "HISS": 3.1, "HSE06, relaxed": 3.7}, "range_in_decades": 1.1, "H's_rate_over_D's": 1.7}, "250 °C": {"prefactor_THz": 0.88, "log10_of_the_rate_per_second": {"r²SCAN": 6.3, "HSE06": 5.9, "DD-PBE0": 5.9, "HISS": 5.5, "HSE06, relaxed": 6.0}, "range_in_decades": 0.8, "H's_rate_over_D's": 1.4}, "400 °C": {"prefactor_THz": 0.76, "log10_of_the_rate_per_second": {"r²SCAN": 7.5, "HSE06": 7.2, "DD-PBE0": 7.1, "HISS": 6.9, "HSE06, relaxed": 7.2}, "range_in_decades": 0.6, "H's_rate_over_D's": 1.3}}}, {"hop": "from H on metal to a hydroxyl", "saddles_on_the_way": 1, "H_moves_Å": [1.41], "film's_change": {"furthest_move": "O by 0.40 Å", "bonds_made": "1 Sn–O"}, "saddle": {"its_unstable_mode_moves_most": "H", "hydrogen": [{"nearest_O_Å": 1.404, "next_O_Å": 2.87, "between_those_O_Å": 3.61, "nearest_O's_metals": "Zn at 2.04 Å (4 O), Zn at 2.05 Å (4 O), Sn at 2.12 Å (6 O)", "its_metals": "Sn at 1.98 Å (5 O), Zn at 2.06 Å (4 O)", "Bader_charge_e": 0.06}], "atoms_within_3.5_Å_of_the_moving_H_xyz": "H 0.00 0.00 0.00; O -0.32 0.02 1.37; Sn 0.01 -0.32 -1.95; Zn -0.93 -1.76 0.54; Zn 1.09 -1.06 2.37; O -1.88 -1.62 -1.44; O -0.72 1.71 -2.27; O -2.04 2.10 0.19; O 2.14 -1.79 0.96; Sn -1.30 1.76 2.06; O 1.80 0.67 -2.39; Zn 1.10 2.46 -1.78; O 1.98 2.79 -0.06; O -0.19 -3.43 -0.22; O 0.58 -2.24 -2.59", "imaginary_wavenumber_cm⁻¹": 1152}, "end": {"hydrogen_is": "a hydroxyl", "hydrogen": [{"nearest_O_Å": 0.978, "next_O_Å": 2.79, "between_those_O_Å": 2.93, "nearest_O's_metals": "Zn at 2.13 Å (4 O), Sn at 2.17 Å (6 O), Zn at 2.22 Å (4 O)", "Bader_charge_e": 0.55}], "trapped_electrons": {"of_the_highest_filled_level": "Sn with 5 O has 21% (and gains 0.86 e), Zn with 4 O has 7% (and gains 0.14 e)", "closest_of_those_metals": "Sn–Zn at 2.78 Å, against 3.31 in the perfect film"}}, "end_over_the_start_eV": {"r²SCAN": -0.02, "HSE06": -0.01, "DD-PBE0": 0.02, "HISS": 0.25, "HSE06, relaxed": -0.04}, "barrier_eV": {"r²SCAN": 0.65, "HSE06": 0.77, "DD-PBE0": 0.81, "HISS": 1.09, "HSE06, relaxed": 0.76}, "barrier's_range_across_methods": {"eV": 0.45, "percent_of_their_mean": 55}, "zero-point_change_eV": -0.11, "rates": {"100 °C": {"prefactor_THz": 200.0, "log10_of_the_rate_per_second": {"r²SCAN": 5.6, "HSE06": 3.9, "DD-PBE0": 3.4, "HISS": -0.4, "HSE06, relaxed": 4.1}, "range_in_decades": 6.0, "H's_rate_over_D's": 3.5}, "250 °C": {"prefactor_THz": 62.0, "log10_of_the_rate_per_second": {"r²SCAN": 7.6, "HSE06": 6.4, "DD-PBE0": 6.0, "HISS": 3.3, "HSE06, relaxed": 6.5}, "range_in_decades": 4.3, "H's_rate_over_D's": 2.2}, "400 °C": {"prefactor_THz": 39.0, "log10_of_the_rate_per_second": {"r²SCAN": 8.8, "HSE06": 7.8, "DD-PBE0": 7.6, "HISS": 5.4, "HSE06, relaxed": 7.9}, "range_in_decades": 3.3, "H's_rate_over_D's": 1.8}}, "notes": ["At the end, in r²SCAN, the highest filled level lies over the conduction edge or within 0.3 eV of it, so in a larger cell the band may take its electrons."]}]}], "note_on_the_runs": "A run of rough relaxations has up to four, with the time of all and the steps of the longest.", "run_times": ["rough r²SCAN relaxations of a search, in our DFT code, 10 runs (156 atoms): 253 to 1,044 s each on 4 vCPUs (AMD EPYC, Intel Xeon).", "rough r²SCAN bands, with their saddles and descents, in our DFT code, 42 runs (156 atoms): 154 to 7,603 s each on 4 vCPUs (AMD EPYC, Intel Xeon).", "r²SCAN saddle search and single point, in our DFT code, 6 runs (156 atoms): 205 to 749 s each on 8 vCPUs (AMD EPYC, Intel Xeon).", "single points in HSE06, DD-PBE0, HISS, with the search for lower states, in our DFT code, 10 runs (156 atoms): 37 to 52 s each on one H100.", "HSE06 saddle search and single point, in our DFT code, 5 runs (156 atoms): 26 to 37 s each on one H100.", "r²SCAN relaxation and single point, in our DFT code, 5 runs (156 atoms): 187 to 324 s each on 8 vCPUs (AMD EPYC, Intel Xeon).", "HSE06 relaxation and single point, in our DFT code, 5 runs (156 atoms): 20 to 27 s each on one H100.", "the whole cell's rough r²SCAN force constants, by finite differences, in our DFT code, 10 runs (156 atoms): 135 to 194 s each on one H100.", "single points in r²SCAN, HSE06, DD-PBE0, HISS, with the search for lower states, in our DFT code, 5 runs (156 atoms): 38 to 62 s each on one H100."]}